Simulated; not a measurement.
{"step": "Ru(cod)(CO)3* + O* → Ru(cyclo[CCH2CH2CHCHCH2CH2CH])(CO)3* + OH*", "covered_by": "O*, 12 in the cell, or 7.5 a nm²", "abbreviations": {"cod": "1,5-cyclooctadiene, C8H12"}, "face": "Ru(0001)", "about": "Part of a network of reactions for the thermal atomic layer deposition of Ru on itself. The slab was cut from the crystal at rev-vdW-DF2's lattice (a = 2.711, c = 4.276 Å), and is 6.4 Å thick, with its lowest 50% of atoms held. In rev-vdW-DF2's tests of this slab with Cl, CO and an adatom, a finer k-mesh than the energies' moved an energy of adsorption by up to 0.01 eV (0.5%), a wider cell (where the site was the same) by 0.01 eV (0.6%), and more held layers by 0.07 eV (3.3%), where the percentages are of those energies' mean size.", "method": "Plane-wave PAW DFT in our DFT code. rev-vdW-DF2 made the structures and vibrations, from starts that learned potentials proposed, and r²SCAN+rVV10, optB88-vdW and RPBE are single points on those structures. optB88-vdW is close kin to rev-vdW-DF2, so their agreement shows little. RPBE has no dispersion, so it binds large fragments too weakly, to the slab and to each other. A star marks what is adsorbed. Energies are electronic, with no zero-point energy unless they say so. PET-MAD ran with D3 dispersion. The slab is Ru100, with its lowest 50 atoms held, in a cell of 1.59 nm² by 25 Å, with a dipole correction. Its k-mesh is 2×2 shifted for structures and 3×3 shifted for energies, which are extrapolated from a Gaussian smearing of 0.2 eV. Each energy had a search for lower electronic states. rev-vdW-DF2's also tested for a magnet, and the other methods have spin only where it found one. In a bond or a structure the slab's atoms are marked (s) and the layer's (l), and z is from the slab's highest atom under the layer alone. Atoms count as bonded within 1.22 times the sum of their covalent radii plus 0.1 Å, and hollows of different stacking aren't told apart. Wavenumbers are with the slab held still, so by the reduced mass the stretch of a bond to one of its atoms is too low, by up to about half where that atom is much the lighter. The layer is held still too, so the stretch of a heavy atom's bond to one of its light atoms can be several times too low. The layer's copies are spectators, and whatever the equation names is added to them. Every structure has that same count, which stay whole on the slab but are arranged anew, and its energy is taken against the layer alone, as its own search arranged it, which needn't be the lowest way. What is added can squeeze the spectators into the rest of a small cell, which can cost more than on a wide face at this coverage. Only a metal atom that is added, bare or in a complex, may bond to spectators, and not if one of its ligands is their like. Any other bond to one counts as another species, and so as another step. Whether such a layer would form, or last at a process's temperature, isn't tested here. Each reactant and product is at its lowest found, in a cell of its own with the whole layer. But Ru(cod)(CO)3* was sought by landing the free molecule, so a lower form may lie behind a barrier. A path may pass through such a form, and the values still count from the given one.", "the_layer_alone_in_rev-vdW-DF2": {"copies_by_their_bonds": {"O to 3 Ru": 12}}, "search": "The learned potential PET-MAD began 18 scans and 40 guesses with the bonds half made, tried tops in 64 further arrangements of the spectators, and refined the lowest. Another search began from a low pose of Ru(cod)(CO)3* that DFT had relaxed. DFT tried only the lowest few paths, and a lower one may exist. Moves between sites, of the spectators too, are taken to be faster than the step.", "known_errors": ["Against 15 barriers of small molecules on Ru, Rh, Ir and NiAl, derived from measurements (three are those of functionals that match molecular beams, one of them RPBE), the mean absolute error was 0.41 eV (46% of the mean size) in rev-vdW-DF2, 0.50 (55%) in r²SCAN+rVV10, 0.35 (39%) in optB88-vdW and 0.16 (18%) in RPBE. On average rev-vdW-DF2 put the 7 from the gas 0.56 eV (77%) too low, the 5 splittings on the surface 0.29 eV (31%) too low and the 3 recombinations 0.28 eV (22%) too high. In rev-vdW-DF2, 29 differences between them of over 0.2 eV (0.87 on average) were 58% off, and 86% had the right sign. So rev-vdW-DF2 missed our pass mark (0.2 eV and 25%, with differences under 50% off and 85% right in sign). RPBE met it. Trends between faces are barely tested. No measured case had a halogen, a precursor or a large ligand, or was on Mo or a silicide.", "In all 26 whole reactions that were checked against tabulated enthalpies (of metal halides, carbonyls and RuO₄), all four methods put the way from the gaseous precursor to the film too far uphill, by a mean 1.6 to 1.9 eV a molecule (47% to 57% of the mean size). Their spread doesn't show this error, and how it's shared among the steps is unknown.", "That check is of clean faces. Among spectators only two values were checked, water's binding among O on Ru and CO's barrier to burning among O on Rh (with 0.44 of a layer, against the measured 0.5), and the mean absolute error was 0.18 eV (20% of the mean size) in rev-vdW-DF2, 0.33 (37%) in r²SCAN+rVV10, 0.18 (21%) in optB88-vdW and 0.27 (30%) in RPBE. These are too few for a pass.", "A lower arrangement may exist. A fragment that is no step's reactant has seldom had such a start.", "Of 161 random states and tops on covered faces, a search twice as long from another seed found one lower by over 0.1 eV for 29 (18%), by 1.12 eV at most, and only a higher one for 25. It found one for 1 of the 2 that had none.", "In 14 random cases with no spin in the narrower cells, VASP's r²SCAN+rVV10 gave the saddles' heights over their two ends within 0.008 eV of this program's on average (1.0% of their mean size), and 0.04 eV at worst."], "outcome": "The top is a saddle that was converged on DFT's forces, with a negative curvature along its mode. DFT relaxations from its two sides gave the structures before and after it. Those could stop at 0.05 eV/Å, so either may be a shelf and no true minimum.", "top_above_the_reactants_eV": {"covered": {"rev-vdW-DF2": 1.79, "r²SCAN+rVV10": 1.83, "optB88-vdW": 1.8, "RPBE": 2.06, "range": "0.27 eV, 14% of their mean size (0.04 eV without RPBE)"}}, "rates": {"about": "By transition-state theory, at kT/h over the highest in free energy of the top and the two sides, with no tunnelling, diffusion or count of equivalent paths. Where two fragments meet, a constant is per site, and is to be multiplied by both coverages. The adsorbate's atoms vibrate harmonically on a rigid slab, with imaginary modes and those under 50 cm⁻¹ raised to that, which understates the entropy of what is loosely bound. They leave out the layer's own vibrations and the entropy of its arrangements. The products apart have no energy here, so no rise to them is counted.", "°C": [200, 300, 400], "forward": {"rev-vdW-DF2_zero_point_change_to_the_top_eV": -0.16, "rev-vdW-DF2_prefactor_over_the_top_at_300_°C_per_s": "9.6e+12", "log10_rate_constant_per_s": {"rev-vdW-DF2": [-4.5, -1.4, 0.8], "r²SCAN+rVV10": [-4.9, -1.7, 0.5], "optB88-vdW": [-4.6, -1.5, 0.8], "RPBE": [-7.3, -3.7, -1.2], "range": [2.8, 2.3, 2.0], "range_without_RPBE": [0.4, 0.3, 0.3]}}}, "in_rev-vdW-DF2": {"apart": {"Ru(cod)(CO)3*": "Ru to 2 Ru; C to 3 Ru; C to 2 Ru (×2); O to 1 Ru", "O*": "O to 3 Ru"}, "along_the_path": {"before": {"eV_against_the_top_on_the_structures_mesh": -1.38, "parting_C12–H13_Å": 1.09, "forming_H13–O28_Å": 2.0, "bonded": "Ru to 3 Ru; C to 1 Ru; C to 2 Ru; O to 1 Ru; C to 3 Ru; O to 3 Ru"}, "top": {"eV_against_the_top_on_the_structures_mesh": 0.0, "parting_C12–H13_Å": 1.35, "forming_H13–O28_Å": 1.2, "bonded": "Ru to 3 Ru; C to 1 Ru; C to 3 Ru (×2); O to 1 Ru; O to 3 Ru"}, "after": {"eV_against_the_top_on_the_structures_mesh": -0.88, "parting_C12–H13_Å": 3.5, "forming_H13–O28_Å": 0.98, "bonded": "Ru to 3 Ru; C to 1 Ru; C to 3 Ru (×2); O to 1 Ru; O to 2 Ru"}}, "at_the_top": {"bonds_to_the_slab_Å": {"Ru1–Ru(s)": [2.8, 2.92, 2.97], "C12–Ru(s)": [2.43], "C24–Ru(s)": [2.12, 2.27, 2.38], "O25–Ru(s)": [2.15], "C26–Ru(s)": [2.05, 2.06, 2.13], "O28–Ru(s)": [2.08, 2.1, 2.18]}, "own_bonds_Å": {"Ru1–C2": 2.24, "Ru1–C4": 2.23, "C2–C4": 1.41, "C4–C6": 1.52, "C6–C9": 1.55, "Ru1–C12": 2.32, "C9–C12": 1.51, "C12–H13": 1.35, "Ru1–C14": 2.25, "C12–C14": 1.41, "C14–C16": 1.51, "C2–C19": 1.51, "C16–C19": 1.53, "Ru1–C22": 1.91, "C22–O23": 1.15, "Ru1–C24": 1.97, "C24–O25": 1.25, "C26–O27": 1.23, "H13–O28": 1.2}, "bader_charge_e": -1.13, "bader_charges_e": {"Ru1": 0.73, "C2": -0.09, "C4": -0.08, "C6": 0.05, "C9": 0.05, "C12": -0.34, "C14": -0.11, "C16": 0.05, "C19": 0.06, "C22": 0.94, "O23": -1.08, "C24": 0.47, "O25": -1.06, "C26": 0.52, "O27": -1.07, "O28": -0.92}, "work_function_eV": {"the_layer_alone": 6.06, "with_it": 4.89}, "wavenumbers_cm-1": "1203i 61 66 78 94 105 123 138 164 186 192 199 217 247 254 268 284 302 304 329 344 349 365 375 395 423 430 447 471 475 484 489 506 534 572 591 677 711 785 798 828 842 865 881 902 966 986 996 1008 1038 1065 1080 1100 1161 1172 1183 1214 1236 1264 1281 1286 1321 1331 1370 1400 1418 1427 1435 1447 1462 1469 1518 1989 2908 2923 2948 2951 2966 2986 2995 3010 3021 3044 3058", "to_the_nearest_spectators_Å": ["H11–O(l) 2.44", "O23–O(l) 2.78", "C26–O(l) 2.78"]}}, "notes": ["Some of the clean face's values are from a cell of another width.", "The clean face's top is no saddle."], "notes_on_the_results": {"doubts": ["Ru(cod)(CO)3* has a ligand that touches its Ru only by another atom than the usual C, which is 2.66 Å away.", "Ru(cod)(CO)3* has a ligand that touches its Ru only by another atom than the usual C, which is 2.79 Å away.", "Ru(cod)(CO)3* on the clean face has a ligand that touches its Ru only by another atom than the usual C, which is 2.65 Å away.", "Ru(cod)(CO)3* on the clean face has a ligand that touches its Ru only by another atom than the usual C, which is 2.76 Å away."]}, "run_times": ["a search for a fragment's layers with the learned potential PET-MAD (137 atoms): 3,325 s on 16 vCPUs (AMD EPYC).", "anneals by molecular dynamics, and relaxations with a learned potential, and not DFT (112 atoms): 113 s on one shared H100.", "relaxations with a learned potential, and not DFT (112 atoms): 1 s on one shared H100.", "rev-vdW-DF2 relaxation of a slab in our DFT code, 4 runs (112 atoms): 83 to 99 s each on 16 vCPUs (AMD EPYC).", "rev-vdW-DF2 single point on a slab in our DFT code, with a search for lower electronic states, 4 runs (112 to 140 atoms): 46 to 1,141 s each on 16 vCPUs (AMD EPYC).", "a search for a fragment's poses with the learned potential PET-MAD (127 atoms): 1,693 s on 16 vCPUs (Intel Xeon).", "a search for a step's saddles with the learned potential PET-MAD, 3 runs (128 to 140 atoms): 1,974 to 2,760 s each on 16 vCPUs (AMD EPYC).", "a search for a fragment's poses among spectators with the learned potential PET-MAD (139 atoms): 1,129 s on 16 vCPUs (AMD EPYC).", "rev-vdW-DF2 search for a saddle and its ends in our DFT code, with the learned potential PET-MAD choosing the steps, 2 runs (140 atoms): 2,466 to 4,368 s each on 16 vCPUs (AMD EPYC).", "r²SCAN+rVV10 single point on a slab in our DFT code, with a search for lower electronic states, 2 runs (112 to 140 atoms): 363 to 1,269 s each on 16 vCPUs (AMD EPYC, Intel Xeon).", "optB88-vdW single point on a slab in our DFT code, with a search for lower electronic states, 2 runs (112 to 140 atoms): 110 to 154 s each on 16 vCPUs (AMD EPYC).", "RPBE single point on a slab in our DFT code, with a search for lower electronic states, 2 runs (112 to 140 atoms): 75 to 91 s each on 16 vCPUs (AMD EPYC).", "rev-vdW-DF2 force constants of an adsorbate by finite differences in our DFT code, 5 runs (140 atoms): 1,344 to 3,292 s each on 16 vCPUs (AMD EPYC, Intel Xeon)."]}